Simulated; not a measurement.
{"formula": "PbS", "space_group": "Fm-3m", "property": "the band gap in LAK, TASK, mTASK or HLE17, semilocal stand-ins for a hybrid", "method": {"name": "a meta-GGA made for gaps, starting from the crystal as relaxed in r²SCAN+rVV10", "program": "VASP 6.6.1", "settings": {"functional": "TASK"}, "run_in": "TASK", "in_general": "Each meta-GGA is self-consistent on the ground state's structure and magnetic order, without spin–orbit coupling. In our tests against measured gaps, mean errors for s–p semiconductors and wide-gap insulators were: TASK +0.1 and −0.5 eV, mTASK +0.4 and +0.5, LAK −0.2 and −2.4, HLE17 −0.3 and −1.7, and r²SCAN −0.6 and −2.5. All were low for oxides with empty d shells, and TASK averaged −0.7 in oxides and fluorides. VASP gives the levels, and our own scripts find the band edges. Any check in GPAW calls Libxc through a wrapper of our own for LAK and HLE17, and makes some of its PAW files afresh.", "caveats": ["With Tl, Pb or Bi, TASK's gaps lay 0.9 eV over the measured ones on average in our 15 tests, partly for want of spin–orbit coupling."]}, "notes": ["With Tl, Pb or Bi, TASK's gaps lay 0.9 eV over the measured ones on average in our 15 tests, partly for want of spin–orbit coupling."], "values": {"band_gap_in_TASK_in_eV": 1.42, "excess_of_the_least_direct_gap_over_the_band_gap_in_TASK_in_eV": 0}, "structure": {"cell": {"a": 5.941}, "sites": [["Pb", "4a", 0, 0, 0], ["S", "4b", 0.5, 0.5, 0.5]], "relaxed_in": "r²SCAN+rVV10", "starting_structure": "a measured one from the Crystallography Open Database"}, "notes_on_the_results": {"notes": ["Band gap in TASK, by VASP, on the structure that r²SCAN+rVV10 gave: 1.42 eV, direct, at L.", "Band gap in r²SCAN+rVV10 itself, by our DFT code in the ground state: 0.59 eV, direct, at L."]}, "run_times": {"this_calculation": ["VASP, TASK ground state and band-edge search (2 atoms, 7×7×7 k-mesh): 44 s on 16 vCPUs (Intel Xeon)."]}}